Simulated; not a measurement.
{"formula": "K2HgSnPo4", "space_group": "I-42m", "property": "spin–orbit splittings at the band edges", "method": {"name": "r²SCAN with spin–orbit coupling", "program": "dft", "known_error": "In our tests on 11 semiconductors with no atom heavier than tellurium, r²SCAN's split-off energies were typically 5% under the measured ones (in Carrier and Wei, arXiv:cond-mat/0403409), while its gaps are usually too narrow, and its spin splittings have had only one test against measurement (Sakano et al., arXiv:1205.3005)."}, "notes": ["The bands, and so the gap, were made self-consistent with spin–orbit coupling, with no atom moved.", "The remaining notes are on the crystal's structure and ground state.", "Nearly all the compounds of Po from which the hull is built are copies of like elements' compounds, so a missing competing phase is likelier than usual.", "Without spin–orbit coupling, the gap in r²SCAN+rVV10 of a compound of Pb, Bi or Po can be far wider than the real one, as it is in PbTe and Bi₂Te₃.", "With spin–orbit coupling a gap in r²SCAN+rVV10 is usually too narrow, so it needn't be nearer the real one than the gap without."], "structure": {"cell": {"a": 8.771, "c": 7.45}, "sites": [["K", "4c", 0, 0.5, 0], ["Hg", "2a", 0, 0, 0], ["Sn", "2b", 0, 0, 0.5], ["Po", "8i", 0.1826, 0.1826, 0.2602]], "relaxed_in": "r²SCAN+rVV10", "starting_structure": "a guess, made by putting other elements into another crystal's structure, with its cell estimated from like compounds, by learned potentials and a fit to DFT's volumes"}, "values": {"r²SCAN_gap_without_the_coupling_eV": 0.21, "r²SCAN_gap_with_the_coupling_eV": 0.0}, "ground_state": {"method": "r²SCAN+rVV10", "program": "dft", "energy_above_hull_meV_per_atom": 0, "magnetic_order": "none"}, "notes_on_the_results": {"notes": ["With the coupling any gap is under 0.05 eV in this functional, so there are no band edges to tell of.", "The remaining notes are on the crystal's structure and ground state.", "Spin–orbit coupling takes the ground state's density of states at the Fermi level from 0.00 to 0.03 per eV per atom."]}, "run_times": {"this_property": ["r²SCAN single point, 2 runs (8 atoms): 14 s (32 k-points) and 28 s (5×5×5 k-mesh) on 4 vCPUs (Intel Xeon).", "r²SCAN single point with band energies, 2 runs (8 atoms, 5×5×5 k-mesh): 39 s (bands at 6 k-points) and 82 s (bands at 51 k-points) on 4 vCPUs (Intel Xeon).", "r²SCAN+SOC single point with band energies (8 atoms, 45 k-points, with a search for the band edges over many further k-points): 5.7 min on 16 vCPUs (Intel Xeon).", "Together these used 1.7 vCPU-hours."]}}